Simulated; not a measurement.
{"formula": "Na3AgHf2Se6", "space_group": "C2/m", "property": "electric field gradients and quadrupole couplings", "method": {"name": "r²SCAN", "program": "dft", "known_error": "In our tests on 74 crystals, 83 quadrupole couplings of various elements lay typically 10% from the measured ones, and within 25% four times in five, though small ones can be far off."}, "notes": ["The gradients are for atoms at rest. Vzz is the tensor's principal value of largest size. A coupling is the size of eQVzz/h, for the isotope's tabulated quadrupole moment Q (Stone, IAEA, INDC(NDS)-0833, 2021). A site's number counts its element's sites in the structure's order.", "Spin–orbit coupling is left out, which can move the gradients at and beside Hf. In our tests it moved some heavy elements' by next to nothing, and Bi's in Bi₂Se₃ by over half.", "The remaining notes are on the crystal's structure and ground state.", "r²SCAN puts Cu's and Ag's filled d levels too high, so such a compound's gap is typically 0.6 to 1.1 eV too narrow, and can close."], "structure": {"cell": {"a": 6.869, "b": 11.91, "c": 7.239, "beta": 108.56}, "sites": [["Na", "2a", 0, 0, 0], ["Na", "4g", 0, 0.3434, 0], ["Ag", "2d", 0, 0.5, 0.5], ["Hf", "4h", 0, 0.1688, 0.5], ["Se", "4i", 0.2169, 0, 0.7207], ["Se", "8j", 0.2453, 0.1792, 0.276]], "relaxed_in": "r²SCAN", "starting_structure": "a calculated one from the Alexandria database"}, "values": {"sites": {"Na1": {"Vzz_1e21_V_per_m2": -0.83, "asymmetry": 0.04, "Vzz_axis": "towards a neighbouring Se", "isotope": "23Na", "quadrupole_coupling_size_MHz": 2.09, "highest_NQR_line_MHz": 1.05}, "Na2": {"Vzz_1e21_V_per_m2": 0.44, "asymmetry": 0.74, "Vzz_axis": "at 88° to its shortest bond (to Se)", "isotope": "23Na", "quadrupole_coupling_size_MHz": 1.11, "highest_NQR_line_MHz": 0.604}, "Ag": {"Vzz_1e21_V_per_m2": 2.2, "asymmetry": 0.21}, "Hf": {"Vzz_1e21_V_per_m2": -2.71, "asymmetry": 0.3, "isotope": "177Hf", "quadrupole_coupling_size_MHz": 221, "highest_NQR_line_MHz": 46.9}, "Se1": {"Vzz_1e21_V_per_m2": -0.96, "asymmetry": 0.16}, "Se2": {"Vzz_1e21_V_per_m2": -1.15, "asymmetry": 0.51}}}, "ground_state": {"method": "r²SCAN", "program": "dft", "energy_above_hull_meV_per_atom": 19, "magnetic_order": "none"}, "run_times": {"this_property": ["r²SCAN single point with electric field gradients (12 atoms, 180 k-points): 11 s on 16 vCPUs (Intel Xeon)."]}}